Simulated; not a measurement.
{"formula": "Rb2PuHCl6", "space_group": "P-1", "property": "orbital make-up of the electronic states", "method": {"name": "r²SCAN+U (U = 1 eV on Pu), with Löwdin's projections of the states", "program": "dft", "known_error": "We haven't tested it with a U on an f shell, and without a U another choice of orbitals often changes a share by 10 to 60% of itself, and typically moves a centre by 0.1 eV, or by 0.3 for an early metal's d and 0.7 for a metal's p."}, "notes": ["The DFT code projects the states on free atoms' orbitals, made orthogonal by Löwdin's method, and our own script averages over energy, so counts and shares are approximate.", "A shell's centre is the mean energy of the middle 80% of its filled states, over all its element's atoms, and its marks are the means around their 10% and 90% points. Its count includes its share of the bonds, so a formally empty shell has one too.", "Energies are from the valence-band top, and states are counted down to −12 eV, or −17 for Rb 4p, Pu 6d and Cl 3p. A shell may have gaps between its marks, so its centre is a mean and needn't be a level. Weight in a distant band can pull a mark far out, and the centre too.", "The U lowers the filled states of the shell that it acts on and raises the empty ones, so these figures depend on its size.", "In reality the 5f states of Pu are much changed by spin–orbit coupling and by correlation, which are left out, so their figures are only a rough guide.", "The shares of the highest filled and the lowest empty state are means over any states that are degenerate with them. Those within 0.3 eV can differ, since a flatter band nearby can outweigh that state.", "The rest of the states lies in shells that aren't named, such as most elements' outer s, or in no orbital, as between the atoms. Most metals' empty p shells aren't projected on, so their neighbours' counts and shares take in part of that weight.", "The d shell of Pu is wide enough to take in part of the neighbours' states, so its weight in the filled states can be too high.", "These states are calculated without spin–orbit coupling, which would split Rb 4p.", "The remaining notes are on the crystal's structure and ground state.", "With spin–orbit coupling a gap in r²SCAN+U is usually too narrow, so it needn't be nearer the real one than the gap without.", "r²SCAN+U can choose the wrong magnetic order, or give one to a crystal that really has none."], "caution": "The crystal's structure or ground state is in some doubt; see the notes after the results.", "structure": {"cell": {"a": 6.23, "b": 7.872, "c": 7.832, "alpha": 114.28, "beta": 100.47, "gamma": 109.11}, "sites": [["Rb", "2i", 0.4455, 0.2823, 0.6871], ["Pu", "1a", 0, 0, 0], ["H", "1g", 0, 0.5, 0.5], ["Cl", "2i", 0.1164, 0.3762, 0.3707], ["Cl", "2i", 0.1033, 0.8541, 0.248], ["Cl", "2i", 0.4686, 0.2361, 0.0821]], "relaxed_in": "r²SCAN+U (U = 1 eV on Pu)", "starting_structure": "a calculated one from the Alexandria database"}, "values": {"filled_shells": {"Rb 4p": {"electrons_per_atom": 6.0, "centre_eV": -9.93, "lower_mark_eV": -10.0, "upper_mark_eV": -9.9}, "Pu 6d": {"electrons_per_atom": 1.7, "centre_eV": null, "lower_mark_eV": null, "upper_mark_eV": -2.5}, "Pu 5f": {"electrons_per_atom": 5.3, "centre_eV": -0.61, "lower_mark_eV": -2.2, "upper_mark_eV": 0.0}, "H 1s": {"electrons_per_atom": 0.5, "centre_eV": -6.9, "lower_mark_eV": -7.0, "upper_mark_eV": -6.7}, "Cl 3p": {"electrons_per_atom": 5.5, "centre_eV": -2.6, "lower_mark_eV": -3.9, "upper_mark_eV": -1.8}}, "shares_within_0.3_eV_of_the_valence_band_top_percent": {"Pu 5f": 94, "Cl 3p": 5, "the rest": 1}, "shares_within_0.3_eV_of_the_conduction_band_bottom_percent": {"Pu 5f": 91, "Cl 3p": 7, "the rest": 2}, "shares_of_the_highest_filled_state_percent": {"Pu 5f": 98, "Cl 3p": 1}, "shares_of_the_lowest_empty_state_percent": {"Pu 5f": 93, "Cl 3p": 5, "the rest": 2}, "other_spins_edge_below_the_valence_band_top_eV": 1.55, "other_spins_edge_above_the_conduction_band_bottom_eV": 1.65, "top_and_bottom_have_opposite_spins": false}, "ground_state": {"method": "r²SCAN+U", "program": "dft", "energy_above_hull_meV_per_atom": 81, "magnetic_order": "ferromagnetic", "kind_of_order_is_decided_in_this_method": false}, "notes_on_the_results": {"notes": ["Part of Pu 6d lies far down, among the s bands, which pull its lower mark down to −14.9 eV, and can pull its centre too, which comes out at −5.72 eV, so neither is given as a value.", "The highest energy at which Rb 4p holds most of the states is −9.83 eV, and the next band begins 2.75 eV above that.", "The remaining notes are on the crystal's structure and ground state.", "The ground state's moments on plutonium are the spins alone, without the orbital moments that spin–orbit coupling brings. The real moments on plutonium, and their order, may be quite different, or they may vanish.", "The magnetic order is undecided, since the lowest states are too close to rank with confidence.", "The electrons with a U may settle in several states, and this is the lowest that a search found in this cell."]}, "run_times": {"this_property": ["r²SCAN+U single point with density of states (10 atoms, 80 k-points, 810-point k-mesh for the density of states, spin-polarised): 2.9 min on 16 vCPUs (Intel Xeon)."]}}